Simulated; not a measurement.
{"formula": "Ca2In4Sn3", "space_group": "C2/m", "property": "plasma frequency and Fermi velocity", "method": {"name": "r²SCAN", "program": "The DFT code and BoltzTraP2 26.3.1", "known_error": "In our tests on 28 metals, its plasma frequencies missed the measured ones by 13% in the median and were mostly too high, most of all in the magnets Fe and FeSn, at 1.7 and 2.6 times the measured."}, "notes": ["BoltzTraP2 interpolated the bands from 5931 irreducible k-points. The sums over the Fermi surface are at 300 K, without spin–orbit coupling. The plasma frequency is Drude's, unscreened. All electrons are taken to have one mean free path λ, which isn't calculated. Correlations that make electrons heavier are left out.", "The remaining notes are on the crystal's structure and ground state.", "r²SCAN puts grey tin, the reference for Sn, about 0.1 eV per atom too far below white tin, the metal (against the real difference in Mehl et al., arXiv:2010.07168). So a metal's formation energy can be about 0.1 eV too high for each Sn atom, as our fit to measured intermetallics also finds, with a wide scatter. That changes its energy above the hull only where elemental Sn is a competing phase."], "structure": {"cell": {"a": 11.234, "b": 4.311, "c": 10.953, "beta": 113.96}, "sites": [["Ca", "4i", 0.3305, 0, 0.7763], ["In", "4i", 0.0089, 0, 0.6706], ["In", "4i", 0.3373, 0, 0.0993], ["Sn", "2a", 0, 0, 0], ["Sn", "4i", 0.3353, 0, 0.4632]], "relaxed_in": "r²SCAN", "starting_structure": "a calculated one from the Alexandria database"}, "values": {"plasma_frequency_eV": 5.4, "rms_fermi_velocity_1e5_m_per_s": 7.6, "resistivity_times_mean_free_path_1e-16_ohm_m2": 13.8, "lowest_plasma_frequency_eV": 4.12, "highest_plasma_frequency_eV": 6.13, "resistivity_times_mean_free_path_along_best_axis_1e-16_ohm_m2": 11.1, "resistivity_times_mean_free_path_along_worst_axis_1e-16_ohm_m2": 21.0}, "ground_state": {"method": "r²SCAN", "program": "dft", "energy_above_hull_meV_per_atom": 109, "magnetic_order": "none"}, "notes_on_the_results": {"notes": ["The plasma frequency is 6.13 eV at 4° from a, 5.73 along b and 4.12 at 4° from the normal to the ab plane, with a root mean square of 5.40. On their own k-mesh, these sums have 0.52 states per eV and atom at the Fermi level.", "The resistivity times λ is 11.1 × 10⁻¹⁶ Ω m² at 5° from a, 12.7 along b and 21.0 at 5° from the normal to the ab plane, with a harmonic mean of 13.8."]}, "run_times": {"this_property": ["r²SCAN single point with band energies, 11 runs (9 atoms, 200 k-points): from 13 s (bands at 112 k-points) to 51 s (bands at 1,977 k-points) on 16 vCPUs (AMD EPYC), summing to 5.5 min.", "BoltzTraP2, band interpolation and Boltzmann transport, 4 runs (9 atoms, 7 bands): from 5 s (112 irreducible k-points) to 20 s (1,713 irreducible k-points) on 4 vCPUs (AMD EPYC), summing to 44 s.", "BoltzTraP2, band interpolation and Boltzmann transport (9 atoms, 7 bands, 5,931 irreducible k-points): 1.8 min on 32 vCPUs (AMD EPYC).", "Together these used 2.4 vCPU-hours."]}}